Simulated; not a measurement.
{"formula": "NiPtAu", "space_group": "I4mm", "property": "magnetic ground state among collinear orders", "method": {"name": "r²SCAN", "program": "dft", "known_error": "On metals of V to Ni other than oxides and halides in our tests, it told rightly whether a magnet has a net moment or is an antiferromagnet in 82 of 96, made strong magnets' net moments 14% too large on average, and gave moments to 13 of 22 that have no magnetic order. Its competing phases and elements may have used any of our builds. Put on one zero, their energies agreed within 0.13 meV per atom in nine of ten, but about one magnetic run in fifty ended in another state."}, "notes": ["The moments are spins alone, and a site's is that within a sphere whose radius is about 0.4 of its atom's shortest bond.", "The values with spin–orbit coupling rest on a further run, with no atom moved and the spins started along c. All the others leave it out.", "Plain r²SCAN's moments in the antiferromagnetic metals that we tested were about right where the measured ones are large, but 1 to 2 μB too high where those are about 2 μB or less. Plain r²SCAN also gives moments, small or large, to many metals that have no magnetic order."], "caution": "Some of these results are doubtful; see the notes after them.", "values": {"magnetic_order": "antiferromagnetic", "kind_of_order_is_decided_in_this_method": false, "net_moment_μB_per_formula_unit": 0.0, "site_moments_μB": {"Ni": [0.97, -0.97], "Pt": [0.28, -0.28]}, "with_spin_orbit": {"sizes_of_spin_moments_μB": {"Ni": 0.92, "Pt": 0.25}}, "without_it_on_the_same_k_points": {"sizes_of_spin_moments_μB": {"Ni": 0.95, "Pt": 0.25}}, "list_of_orders": [{"order": "the ground state's order (spins opposed in none of the Ni–Ni pairs at 2.81 Å and all at 5.88 Å)", "energy_meV_per_magnetic_atom": -5.0}, {"order": "spins opposed in none of the Ni–Ni pairs at 2.81 Å and half at 5.88 Å", "energy_meV_per_magnetic_atom": -2.9}, {"order": "parallel spins", "energy_meV_per_magnetic_atom": 0}, {"order": "spins opposed in 1/4 of the Ni–Ni pairs at 2.81 Å and 1/4 at 5.88 Å", "energy_meV_per_magnetic_atom": 10.8}, {"order": "spins opposed in all of the Ni–Ni pairs at 2.81 Å and half at 5.88 Å", "energy_meV_per_magnetic_atom": 58}]}, "structure": {"cell": {"a": 2.794, "c": 11.19}, "sites": [["Ni", "2a", 0, 0, 0], ["Pt", "2a", 0, 0, 0.3535], ["Au", "2a", 0, 0, 0.6626]], "relaxed_in": "r²SCAN", "starting_structure": "a calculated one from the Alexandria database"}, "ground_state": {"method": "r²SCAN", "program": "dft", "energy_above_hull_meV_per_atom": 87}, "notes_on_the_results": {"notes": ["By their coarse meshes of k-points, the list's energies can be several meV off.", "The magnetic order is undecided, since the lowest states are too close to rank with confidence. One of them has a net moment of 1.2 μB per formula unit, and the values are for another. Spins are parallel out to 5.59 Å, and opposed in all of the Ni–Ni pairs at 5.93 Å and in none at 6.25 Å. The spins form alternating (001) layers, 5.6 Å apart.", "This is the lowest state found from nine collinear starts. The list's distances and energies, per Ni, are from rougher runs with fewer k-points, on the structure relaxed from parallel spins. With the two compared states relaxed and with the full k-points, this state lies 3.1 meV per Ni below parallel spins. The list leaves out further states, from +18.2 up."]}}